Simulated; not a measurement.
{"formula": "SnS2", "space_group": "P6_3mc", "property": "surface energy and band edges", "of": {"face": "(0 0 0 1)", "terminations": ["S, with Sn at 1.46 Å beneath it as cut", "S, with Sn at 1.46 Å beneath it as cut"]}, "method": {"name": "r²SCAN+rVV10 on a slab, with HSE06 for the band edges that are marked so", "program": "dft", "known_error": "In our tests on ten faces, ionisation energies were on average 0.4 eV off in HSE06 and 0.8 in r²SCAN, and up to 1.1 and 1.7 too low (MgO), and seven faces' affinities 0.3 and 0.4 eV off on average, and up to 0.9 and 1.2; the surface energy is untested."}, "notes": ["Layers, chains or molecules can stay where they began, with forces under the limit, so the outer atoms' moves are unsure.", "The cut breaks no bond between nearest neighbours.", "The slab's two sides end in the same planes, but their atoms may lie differently, so its energy and stress are their means, and any pair of numbers has one for each.", "The slab is bare and stoichiometric. A learned potential (PET-OMat) chose its cut, and r²SCAN+rVV10 relaxed it from the crystal's own positions, with its middle held. A reconstruction may have been missed.", "The values leave out spin–orbit coupling.", "The remaining notes are on the crystal's structure and ground state.", "The gap in r²SCAN+rVV10 is typically 20 to 30% too narrow, by our tests."], "structure": {"cell": {"a": 3.661, "c": 11.943}, "sites": [["Sn", "2b", "1/3", "2/3", 0], ["S", "2a", 0, 0, 0.1227], ["S", "2b", "1/3", "2/3", 0.3774]], "relaxed_in": "r²SCAN+rVV10", "starting_structure": "a calculated one from the Materials Project", "slab": {"atoms": 12, "thickness_A": 23.9, "surface_cell": {"a": 3.66, "b": 3.66, "gamma": 120.0}}}, "values": {"mean_surface_energy_J_per_m2": 0.14, "cleavage_energy_meV_per_A2": 17.4, "ionisation_energy_eV": [6.95, 6.98], "electron_affinity_eV": [5.39, 5.42], "ionisation_energy_hse06_eV": [7.3, 7.33], "electron_affinity_hse06_eV": [5.15, 5.18], "mean_tensile_surface_stress_averaged_over_directions_N_per_m": 0.1, "outer_atoms_move_out_from_slab_middle_A": [{"S": 0.0}, {"S": 0.0}]}, "measured": ["Measured on SnS2 (P-3m1): electron affinity 4.16 eV (single crystal, 300 K, slight surface contamination, possible band bending, XPS and IPES).", "Measured on SnS2 (P-3m1): electron affinity 4.24 eV.", "Measured on SnS2 (P-3m1): ionisation energy 6.44 eV (single crystal, 300 K, slight surface contamination, possible band bending, XPS)."], "ground_state": {"method": "r²SCAN+rVV10", "program": "dft", "energy_above_hull_meV_per_atom": 0, "magnetic_order": "none"}, "run_times": {"this_property": ["The learned potential PET-OMat, first guess at the structure, which DFT may not use (6 atoms): 9 s on 4 vCPUs (AMD EPYC).", "The learned potential PET-OMat, screening and relaxations of candidate slabs (at most 128 atoms, 13 faces): 2.4 min on 16 vCPUs (Intel Xeon).", "r²SCAN+rVV10 single point, 5 runs: from 5 s (6 atoms, 108 k-points) to 9 s (12 atoms, 36 k-points, cell with vacuum) on 4 vCPUs (AMD EPYC), summing to 33 s.", "r²SCAN+rVV10 relaxation in a fixed cell, 2 runs (25 k-points, cell with vacuum, 2 steps): 6 s (6 atoms) and 11 s (12 atoms) on 4 vCPUs (AMD EPYC).", "r²SCAN+rVV10 single point with band energies, 3 runs: from 5 s (6 atoms, 98 k-points, bands at 1 k-point) to 16 s (12 atoms, 36 k-points, bands at 16 k-points, cell with vacuum) on 4 vCPUs (AMD EPYC), summing to 26 s.", "HSE06 single point with band energies (6 atoms, 98 k-points, bands at 4 k-points): 18 s on 16 vCPUs (AMD EPYC).", "HSE06 single point (6 atoms, 16 k-points, cell with vacuum): 12 s on 16 vCPUs (AMD EPYC).", "Together these used 52 vCPU-minutes."]}}